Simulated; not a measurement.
{"formula": "Sn2S3", "space_group": "Pnma", "property": "electronic permittivity and Born charges", "method": {"name": "HSE06 perturbation theory, with the ions held, on the structure from r²SCAN+rVV10", "program": "dft", "known_error": "In our tests of HSE06 on 19 crystals without moments, the electronic permittivity was typically 2% from the measured one, and at worst 35% too low."}, "notes": ["The structure's stability wasn't tested in HSE06.", "The values leave out spin–orbit coupling."], "caution": "Some of these results are doubtful; see the notes after them.", "structure": {"cell": {"a": 8.974, "b": 3.758, "c": 14.083}, "sites": [["Sn", "4c", 0.0213, 0.25, 0.1683], ["Sn", "4c", 0.163, 0.25, 0.5517], ["S", "4c", 0.0199, 0.25, 0.3935], ["S", "4c", 0.1633, 0.25, 0.996], ["S", "4c", 0.2844, 0.25, 0.7122]], "relaxed_in": "r²SCAN+rVV10", "starting_structure": "a measured one from the Crystallography Open Database"}, "values": {"electronic_permittivity": null, "refractive_index": null, "principal_refractive_indices": null, "birefringence": null, "reflectance_below_the_gap": null, "electronic_polarisability_Å3_per_formula_unit": null, "electronic_permittivity_tensor": null, "born_charges_e": null}, "ground_state": {"method": "r²SCAN+rVV10", "program": "dft", "energy_above_hull_meV_per_atom": 0, "magnetic_order": "none"}, "notes_on_the_results": {"notes": ["The numbers that follow are only as calculated, and are too unsure to count as results. The response to a field didn't converge with the k-points of our usual mesh, and no finer one was run.", "Electronic permittivity ε∞, with the ions held: 7.68 along a, 8.22 along b and 7.58 along c, with a mean of 7.82. Well below the gap and above the vibrations, the mean gives a refractive index of 2.797, and the birefringence is 0.113.", "Born charges in e, as means over directions: Sn1 +3.08 (principal values +2.50, +3.23 and +3.50), Sn2 +4.25 (principal values +2.47, +5.01 and +5.27), S1 −2.40 (principal values −2.76, −2.54 and −1.90), S2 −2.57 (principal values −2.87, −2.75 and −2.08), S3 −2.36 (principal values −3.09, −2.58 and −1.40).", "Where the gap without exact exchange is narrow or closed, as it is here, HSE06's electronic permittivity can be far off.", "The remaining notes are on the crystal's structure and ground state.", "At its size, the gap in r²SCAN+rVV10 is typically 20 to 40% too narrow, by our tests, and can be under half the real one."]}, "run_times": {"this_property": ["HSE06 single point (20 atoms, 20 k-points): 87 s on 16 vCPUs (AMD EPYC).", "HSE06 DFPT permittivity and Born charges with their ground state (20 atoms, 20 k-points): 50 min on 16 vCPUs (Intel Xeon).", "Together these used 14 vCPU-hours."]}}